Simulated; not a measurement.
{"title": "On bare monoclinic HfO₂(-111), one Hf atom takes 4 CF₃COO", "sort": "removal by an acid", "process": "A model of a step in thermal atomic layer etching. Materials and reagents are varied systematically, so this pair needn't be a known or workable etch.", "surface": "bare monoclinic HfO₂(-111). The reacting atom is one of the top Hf atoms, chosen for its low coordination. It starts with 6 O as neighbours.", "notation": "Each energy is that of its equation's right side less the left, so it's negative where energy is released. What isn't in square brackets is a gas.", "series": [{"series": "On oxides, a metal atom takes 4 CF₃COO", "what_changes": "the surface", "here": "bare monoclinic HfO₂(-111)"}, {"series": "On bare monoclinic HfO₂(-111), one Hf atom takes 4 of an anionic ligand", "what_changes": "the ligand", "here": "CF₃COO"}, {"series": "On bare monoclinic HfO₂(-111), one Hf atom takes one CF₃COO after another", "what_changes": "their number", "here": 4}, {"series": "On oxides, a metal atom takes as many CF₃COO as its valence", "what_changes": "the surface", "here": "bare monoclinic HfO₂(-111)"}], "method": {"slab": "The slab was cut from the bulk crystal, with 3 trilayers, of which the lowest is held. Its back is bare and relaxed. For this record DFT relaxed all but the 36 held atoms of the slab's 108 (Hf₃₆O₇₂), in a periodic cell of 11.87 by 12.09 Å at 114° (1.31 nm²) that is 27.5 Å high.", "dft": "Plane-wave PAW DFT in our DFT code, with a cutoff of 570 eV (around which the plane waves fade out), the Γ point alone, Gaussian smearing of 0.02 eV and a dipole correction. Each gas is one molecule in a box, at the same cutoff. Structures were converged on r²SCAN+rVV10's own forces, to 0.03 eV/Å unless a doubt says otherwise, by our optimiser, in which a learned potential only chooses the next point. Each energy is then a single point with a search for lower electronic states, magnetic ones included. The values in HSE06-D3(BJ), rev-vdW-DF2, RPBE and ωB97M-V are such single points on r²SCAN+rVV10's structures, and not those methods' own minima or saddles. RPBE has no dispersion term, so can put a state that dispersion binds, as it does a large adsorbed molecule, far too high.", "search": "Each changed surface was searched with the potential PET-MAD-S 1.6, learned from r²SCAN without spin, with D3(BJ) added, in 528 to 624 relaxations from random starts, short hot dynamics, ligands placed anew, hops of anions and hops of protons. Only forms in which every ligand is whole and bonded to the reacting atom, and no other metal atom has moved by over 1.6 Å, were counted. Those counts include a deeper search, from new starts and with more moves of anions, for the surface with 3 CF₃COO on its Hf atom and 3 H on its O atoms, the surface with 4 CF₃COO on its Hf atom and 4 H on its O atoms and the surface without its Hf atom and with 4 H in its place. The vacancy was also searched without the limit on moves, which gained 0.1 eV at most. Molecules' shapes and spins were searched with the learned potential OrbMol-v2. DFT relaxed the lowest one or few of each, and its own lowest is given. A lower form may exist.", "crystal": "The bulk crystal is HfO₂ in the space group P2_1/c, relaxed in r²SCAN+rVV10, with a 4×4×4 mesh of k-points."}, "known_errors": ["This sort missed our check against whether acetylacetone etches oxide powders continuously, a little or not at all, which tests only an order. Over 9 cases, the energy of an atom's whole removal from one flat face in r²SCAN+rVV10 put 7 of 20 like pairs (35%) in the measured order, where the mark was 75% and chance gives 50%. So these energies alone don't tell which oxides an acid etches. No other acid was tested. Split afterwards, 4 of 6 pairs of one valence were right, but only 3 of the other 14. The likely reason is that these energies lack the entropy of the gas that is used up, and so favour a metal that takes more ligands.", "A search with twice the effort and another seed led DFT to a form of one of the changed surfaces over 0.1 eV lower in 11 of 46 repeated cases (by up to 1.33 eV). Those repeats were made without any deeper search. On halides, slabs with 1.5 to 2.1 times the atoms changed 12 cases' energies by 0.076 eV on average (2.1% of their mean size), and by at most 0.22. VASP, on the same structures and where it found the same total moments, changed 26 cases' energies by 0.035 eV on average (1.3% of their mean size), and by at most 0.18. A finer k-mesh changed 24 cases' energies by 0.007 eV on average (0.2% of their mean size), and by at most 0.08.", "With two or more ligands on the atom, one search alone can miss a far lower form. ", "Molecules and crystals passed our check of the changes between like cases, against measured or tabulated enthalpies, which include the vibrations that these energies lack. r²SCAN+rVV10's mean errors, with their shares of the enthalpies' mean size, were 0.17 eV (5%) for 19 sublimations of halides, 0.10 eV (9%) for 13 gaseous dimers and adducts, 0.31 eV (33%) for 9 gas reactions that each exchange two to four F for Cl (half of it from InF₃ alone) and 0.33 eV (35%) for 4 reactions that form gaseous acetylacetonates. In the first two groups its values mostly lie above the enthalpies. On r²SCAN+rVV10's structures the four shares were 4, 8, 50 and 52% in HSE06-D3(BJ); 11, 10, 39 and 46% in rev-vdW-DF2; 43, 42, 41 and 53% in RPBE; 4, 5, 35 and 24% in ωB97M-V.", "Energies are electronic ones, extrapolated to no smearing, with no zero-point, thermal or entropy terms and no spin–orbit coupling. They hold for this slab and coverage, and the slab's size wasn't varied for this case.", "These are differences between minima. No barrier was calculated, nor any decomposition of the ligands, and each gas is the one written molecule, though some would condense or form larger ones."], "values": [{"quantity": "energy to take up the last ligand from its acid", "definition": "[the surface with 3 CF₃COO on its Hf atom and 3 H on its O atoms] + CF₃COOH → [the surface with 4 CF₃COO on its Hf atom and 4 H on its O atoms]", "eV": {"r²SCAN+rVV10": -1.17, "HSE06-D3(BJ)": -0.98, "rev-vdW-DF2": -0.79, "RPBE": 0.46, "ωB97M-V": -1.16}, "agreement": "The 4 methods with dispersion agree on the sign, and span 0.38 eV, or 32% of r²SCAN+rVV10's value. RPBE, without dispersion, has the opposite sign to r²SCAN+rVV10."}, {"quantity": "energy for the atom to leave with its ligands", "definition": "[the surface with 4 CF₃COO on its Hf atom and 4 H on its O atoms] → [the surface without its Hf atom and with 4 H in its place] + Hf(CF₃COO)₄", "eV": {"r²SCAN+rVV10": 6.79, "HSE06-D3(BJ)": 6.6, "rev-vdW-DF2": 5.54, "RPBE": 1.26, "ωB97M-V": 7.2}, "agreement": "The 4 methods with dispersion agree on the sign, and span 1.66 eV, or 24% of r²SCAN+rVV10's value. RPBE, without dispersion, has the same sign as r²SCAN+rVV10."}, {"quantity": "energy of the whole removal from this site", "definition": "[the starting surface] + 4 CF₃COOH → [the surface without its Hf atom and with 4 H in its place] + Hf(CF₃COO)₄", "eV": {"r²SCAN+rVV10": -1.86, "HSE06-D3(BJ)": -1.35, "rev-vdW-DF2": -1.52, "RPBE": -1.0, "ωB97M-V": -1.69}, "agreement": "The 4 methods with dispersion agree on the sign, and span 0.51 eV, or 27% of r²SCAN+rVV10's value. RPBE, without dispersion, has the same sign as r²SCAN+rVV10."}, {"quantity": "energy of the whole removal from the bulk crystal", "definition": "[one Hf atom's share of the bulk crystal] + 4 CF₃COOH → Hf(CF₃COO)₄ + 2 H₂O", "eV": {"r²SCAN+rVV10": 0.64, "HSE06-D3(BJ)": 1.01, "rev-vdW-DF2": 0.65, "RPBE": 0.32, "ωB97M-V": 0.76}, "agreement": "The 4 methods with dispersion agree on the sign, and span 0.37 eV, or 58% of r²SCAN+rVV10's value. RPBE, without dispersion, has the same sign as r²SCAN+rVV10."}], "notes": ["In the search for the surface with 3 CF₃COO on its Hf atom and 3 H on its O atoms, the learned potential met a form 0.67 eV below its own lowest, in which a ligand was no longer bonded to the reacting atom, and which DFT didn't calculate. That form was passed over, so the state may be metastable.", "With 3 CF₃COO, 1 of the surface's own O has changed site. That state's energy includes this, on which the methods can differ much.", "With 3 CF₃COO, a ligand is mainly bonded to a neighbouring Hf atom.", "In the search for the surface with 4 CF₃COO on its Hf atom and 4 H on its O atoms, the learned potential met a form 1.74 eV below its own lowest, in which a ligand was no longer bonded to the reacting atom, and which DFT didn't calculate. That form was passed over, so the state may be metastable.", "With 4 CF₃COO, 1 of the surface's own O has changed site. That state's energy includes this, on which the methods can differ much.", "With 4 CF₃COO, a ligand is mainly bonded to a neighbouring Hf atom."], "states": {"about": "All of these are r²SCAN+rVV10's, unless a key names another method. An atom's number is its place in the cell, and a bonded neighbour is any atom within about 1.3 times the sum of the covalent radii. A slab's gap and edges are those of the whole thin slab at its k-points, surface states and underside included, so they aren't the material's own. Where a molecule has no bound empty level, its LUMO is a state of its box. The dipole is the whole cell's, and is positive where its positive end is on top. Numbers differ from state to state. Positions are those of the reacting atom, its ligands and their bonded neighbours, or of the atoms around a vacancy, with the vacuum along +z.", "each": [{"state": "the starting surface", "formula": "Hf₃₆O₇₂", "bonded_neighbours_Å": {"Hf99": "O106 1.97, O75 1.99, O96 2.11, O78 2.24, O102 2.26, O105 2.26"}, "bonds_that_tie_it_to_the_surface_Å": {"Hf99": [1.97, 1.99, 2.11, 2.24, 2.26, 2.26]}, "bader_charges_e": {"Hf99": 2.69}, "gap_eV": {"r²SCAN+rVV10": 4.56, "HSE06-D3(BJ)": 5.67}, "band_edges_from_the_vacuum_eV": {"r²SCAN+rVV10": {"highest_filled": -6.86, "lowest_empty": -2.3}, "HSE06-D3(BJ)": {"highest_filled": -7.54, "lowest_empty": -1.87}}, "dipole_e_Å": 0.0}, {"state": "the surface with 3 CF₃COO on its Hf atom and 3 H on its O atoms", "formula": "Hf₃₆C₆H₃O₇₈F₉", "other_starts_relaxed_by_dft_lie_higher_by_eV": [0.17, 0.74, 0.98], "bonded_neighbours_Å": {"Hf99": "O96 2.06, O75 2.10, O78 2.11, O105 2.12, O102 2.17, O117 2.27, O130 2.40", "H116": "O108 0.98", "H131": "O107 0.97", "H132": "O106 0.96"}, "bonds_that_tie_it_to_the_surface_Å": {"Hf99": [2.06, 2.1, 2.11, 2.12, 2.17]}, "ligands'_bonds_to_metal_atoms_Å": ["CF₃COO: O109–Hf89 2.32, O109–Hf99 2.83, C110–Hf89 2.64, O115–Hf89 2.31", "CF₃COO: O117–Hf99 2.27, O123–Hf93 2.21", "CF₃COO: O124–Hf88 2.32, O130–Hf82 2.22, O130–Hf99 2.40"], "rise_from_its_starting_place_Å": 0.03, "bader_charges_e": {"Hf99": 2.76, "O109": -1.27, "O115": -1.26, "O117": -1.25, "O123": -1.25, "O124": -1.24, "O130": -1.3, "sum over the ligands": -2.35}, "gap_eV": {"r²SCAN+rVV10": 3.94, "HSE06-D3(BJ)": 5.13}, "dipole_e_Å": -0.33}, {"state": "the surface with 4 CF₃COO on its Hf atom and 4 H on its O atoms", "formula": "Hf₃₆C₈H₄O₈₀F₁₂", "other_starts_relaxed_by_dft_lie_higher_by_eV": [0.0, 0.41, 1.35, 1.35, 1.35, 1.38], "bonded_neighbours_Å": {"Hf99": "8 O at 2.11 to 2.59", "H130": "O107 0.97", "H131": "O106 0.96", "H139": "O100 0.97", "H140": "O108 0.98"}, "bonds_that_tie_it_to_the_surface_Å": {"Hf99": [2.11, 2.13, 2.13, 2.16, 2.18]}, "ligands'_bonds_to_metal_atoms_Å": ["CF₃COO: O109–Hf89 2.34, O109–Hf99 2.59, C110–Hf89 2.66, O115–Hf89 2.33", "CF₃COO: O116–Hf99 2.33, O122–Hf93 2.19", "CF₃COO: O123–Hf88 2.31, O129–Hf82 2.21, O129–Hf99 2.37", "CF₃COO: O132–Hf99 2.74, O138–Hf92 2.11"], "rise_from_its_starting_place_Å": 0.17, "bader_charges_e": {"Hf99": 2.79, "O109": -1.28, "O115": -1.25, "O116": -1.24, "O122": -1.27, "O123": -1.24, "O129": -1.3, "O132": -1.23, "O138": -1.27, "sum over the ligands": -3.12}, "gap_eV": {"r²SCAN+rVV10": 3.85, "HSE06-D3(BJ)": 5.09}, "band_edges_from_the_vacuum_eV": {"r²SCAN+rVV10": {"highest_filled": -7.56, "lowest_empty": -3.71}, "HSE06-D3(BJ)": {"highest_filled": -8.34, "lowest_empty": -3.25}}, "dipole_e_Å": -0.52}, {"state": "CF₃COOH", "formula": "C₂HO₂F₃", "bonded_neighbours_Å": {"H1": "O2 0.97"}, "bader_charges_e": {"H1": 0.61, "O8": -1.18}}, {"state": "the surface without its Hf atom and with 4 H in its place", "formula": "Hf₃₅H₄O₇₂", "other_starts_relaxed_by_dft_lie_higher_by_eV": [0.09, 0.2], "bonded_neighbours_Å": {"H108": "O96 0.98", "H109": "O75 0.97", "H110": "O105 0.96", "H111": "O107 0.96", "O75": "H109 0.97, Hf54 2.10, Hf82 2.17", "O105": "H110 0.96, Hf82 2.00", "O78": "Hf89 2.06, Hf57 2.10, Hf84 2.11", "O96": "H108 0.98, Hf88 2.06, Hf93 2.27", "O104": "Hf93 1.97, Hf84 1.97", "O101": "Hf89 2.02, Hf92 2.03"}, "gap_eV": {"r²SCAN+rVV10": 4.55, "HSE06-D3(BJ)": 5.66}, "dipole_e_Å": 0.05}, {"state": "Hf(CF₃COO)₄", "formula": "HfC₈O₈F₁₂", "bonded_neighbours_Å": {"Hf1": "8 O at 2.18 to 2.21, C24 2.53, C17 2.53, C10 2.53, C3 2.53"}, "bader_charges_e": {"Hf1": 2.75, "O2": -1.2, "O8": -1.22, "O9": -1.22, "O15": -1.2, "O16": -1.22, "O22": -1.2, "O23": -1.22, "O29": -1.2}, "homo_lumo_gap_eV": {"r²SCAN+rVV10": 5.1, "HSE06-D3(BJ)": 6.5}}, {"state": "H₂O", "formula": "H₂O", "bonded_neighbours_Å": {"H1": "O2 0.96"}, "bader_charges_e": {"H1": 0.57, "O2": -1.14}}]}, "run_times": ["r²SCAN+rVV10 relaxation in our DFT code, with the learned potential PET-MAD choosing the steps, 20 runs (108 to 140 atoms): 40 to 585 s each on 16 vCPUs (AMD EPYC, Intel Xeon).", "r²SCAN+rVV10 single point in our DFT code, with a search for lower electronic states, 20 runs (108 to 140 atoms): 88 to 432 s each on 16 vCPUs (AMD EPYC, Intel Xeon).", "search for low forms with the learned potential PET-MAD and D3(BJ), 10 runs (111 to 140 atoms): 1,175 to 6,652 s each on 16 vCPUs (AMD EPYC, Intel Xeon).", "search for low forms with the learned potential PET-MAD and D3(BJ), 2 runs (108 to 111 atoms): 1,807 to 2,414 s each on 32 vCPUs (AMD EPYC).", "rev-vdW-DF2 single point in our DFT code, with a search for lower electronic states, 5 runs (108 to 140 atoms): 42 to 84 s each on 16 vCPUs (AMD EPYC).", "RPBE single point in our DFT code, with a search for lower electronic states, 5 runs (108 to 140 atoms): 43 to 140 s each on 16 vCPUs (AMD EPYC, Intel Xeon).", "HSE06-D3(BJ) single point in our DFT code, with a search for lower electronic states, 3 runs (108 to 111 atoms): 19 to 24 s each on one H200.", "ωB97M-V single point in our DFT code, with a search for lower electronic states, 3 runs (108 to 111 atoms): 45 to 53 s each on one H200.", "HSE06-D3(BJ) single point in our DFT code, with a search for lower electronic states, 2 runs (132 to 140 atoms): 624 to 1,312 s each on 16 vCPUs (AMD EPYC, Intel Xeon).", "ωB97M-V single point in our DFT code, with a search for lower electronic states, 2 runs (132 to 140 atoms): 2,439 to 2,566 s each on 16 vCPUs (AMD EPYC).", "search for a molecule's low forms with the learned potential OrbMol-v2, 3 runs (3 to 29 atoms): 8 to 322 s each on 8 vCPUs (AMD EPYC).", "r²SCAN+rVV10 relaxation of a molecule in our DFT code, with the learned potential OrbMol-v2 choosing the steps, 3 runs (3 to 29 atoms): 14 to 64 s each on 16 vCPUs (AMD EPYC).", "r²SCAN+rVV10 single point of a molecule in our DFT code, with a search for lower electronic states, 2 runs (3 to 8 atoms): 32 to 38 s each on 8 vCPUs (AMD EPYC).", "rev-vdW-DF2 single point of a molecule in our DFT code, with a search for lower electronic states, 2 runs (3 to 8 atoms): 18 to 27 s each on 8 vCPUs (AMD EPYC).", "RPBE single point of a molecule in our DFT code, with a search for lower electronic states, 2 runs (3 to 8 atoms): 11 to 14 s each on 8 vCPUs (AMD EPYC).", "HSE06-D3(BJ) single point of a molecule in our DFT code, with a search for lower electronic states (8 atoms): 15 s on one H200.", "ωB97M-V single point of a molecule in our DFT code, with a search for lower electronic states (8 atoms): 19 s on one H200.", "r²SCAN+rVV10 single point of a molecule in our DFT code, with a search for lower electronic states (29 atoms): 78 s on 16 vCPUs (AMD EPYC).", "rev-vdW-DF2 single point of a molecule in our DFT code, with a search for lower electronic states (29 atoms): 128 s on 16 vCPUs (Intel Xeon).", "RPBE single point of a molecule in our DFT code, with a search for lower electronic states (29 atoms): 56 s on 16 vCPUs (Intel Xeon).", "HSE06-D3(BJ) single point of a molecule in our DFT code, with a search for lower electronic states (29 atoms): 154 s on 16 vCPUs (AMD EPYC).", "ωB97M-V single point of a molecule in our DFT code, with a search for lower electronic states (29 atoms): 337 s on 16 vCPUs (AMD EPYC).", "HSE06-D3(BJ) single point of a molecule in our DFT code, with a search for lower electronic states (3 atoms): 20 s on 8 vCPUs (AMD EPYC).", "ωB97M-V single point of a molecule in our DFT code, with a search for lower electronic states (3 atoms): 66 s on 8 vCPUs (AMD EPYC).", "r²SCAN+rVV10 single point of the bulk crystal in our DFT code, with a search for lower electronic states (12 atoms): 11 s on 16 vCPUs (AMD EPYC).", "rev-vdW-DF2 single point of the bulk crystal in our DFT code, with a search for lower electronic states (12 atoms): 7 s on 16 vCPUs (AMD EPYC).", "RPBE single point of the bulk crystal in our DFT code, with a search for lower electronic states (12 atoms): 6 s on 16 vCPUs (AMD EPYC).", "HSE06-D3(BJ) single point of the bulk crystal in our DFT code, with a search for lower electronic states (12 atoms): 18 s on one H100.", "ωB97M-V single point of the bulk crystal in our DFT code, with a search for lower electronic states (12 atoms): 25 s on one H200."]}